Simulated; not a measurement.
{"formula": "BaIrCuZn", "space_group": "R3m", "property": "optical response and colour of a metal", "method": {"name": "r²SCAN", "program": "dft", "known_error": "In our tests on 21 metals, its reflectance near 633 nm missed the measured one by 4 percentage points in the median, but by 19 to 28 in copper, TiN and AuAl₂, and in an earlier test by 38 in VN."}, "notes": ["The spectrum is that of independent particles, without local fields or spin–orbit coupling. The free electrons' damping isn't calculated, but taken as 0.1 eV. The transitions between bands are smeared by 0.1 eV, and their lifetimes, which would smooth peaks and dips, are left out.", "A reflectance is a flat surface's at normal incidence, and the colour is that of its mirror reflection in daylight. They and ε are means over polarisations. The film is free-standing and has that mean ε, and the sunlight is AM1.5G. The sphere is far smaller than the wavelength, and a value for a range is a mean over photon energy.", "r²SCAN puts the filled d bands of Cu too high, so any transitions from them begin too low, in a true metal by some tenths of an eV.", "The lowest plasmon is taken as the first energy at which ε₁ rises through zero with an ε₂ under 2, or under 5 if that zero is sharp. The strongest peak of energy loss can lie far higher. Over 8 eV ε₁ often grazes zero, so the plasmon can be many eV wide, and another zero could have counted. Its energy hasn't been tested against measurement."], "structure": {"cell": {"a": 4.366, "c": 16.528}, "sites": [["Ba", "3a", 0, 0, 0], ["Ir", "3a", 0, 0, 0.1863], ["Cu", "3a", 0, 0, 0.8187], ["Zn", "3a", 0, 0, 0.5094]], "relaxed_in": "r²SCAN", "starting_structure": "a calculated one from the Alexandria database"}, "values": {"unscreened_plasma_energy_of_free_electrons_eV": 4.16, "least_unscreened_plasma_energy_over_polarisations_eV": 2.38, "polarisation_of_plasmon_and_onset": "across c", "lowest_plasmon_eV": 9.43, "interband_onset_eV": null, "reflectance_percent": {"450 nm": 53, "550 nm": 54, "633 nm": 53, "650 nm": 53}, "permittivity_at_633_nm": {"ε1": -1.2, "ε2": 15}, "interband_ε2": {"0.5 eV": 18, "0.75 eV": 12, "1 eV": 27, "1.25 eV": 24, "1.5 eV": 17, "2 eV": 15, "3 eV": 7.6, "5 eV": 3.4}, "plasmonic_quality_−ε1/ε2_at_633_nm": 0.08, "colour_CIELAB": {"L*": 78, "a*": -2, "b*": 1, "C*": 2}, "sunlight_absorbed_by_an_opaque_piece_percent": 46, "daylight_through_a_10_nm_film_percent": 30, "width_of_hyperbolic_range_eV": 0.0, "absorption_of_a_small_sphere_in_water_um2_per_um3": {"400 to 700 nm": 19, "700 to 1350 nm": 4.9}, "mean_interband_ε2_from_800_to_2500_nm": 19}, "ground_state": {"method": "r²SCAN", "program": "dft", "energy_above_hull_meV_per_atom": 37, "magnetic_order": "none"}, "notes_on_the_results": {"notes": ["The free electrons' plasma energy is 4.16 eV (4.8 across c and 2.4 along c). The plasmon is given for light polarised across c, where the crystal conducts best. That polarisation's ε₁ first rises through zero at 0.85 eV, but with an ε₂ of 25 that is too damped to count as a plasmon. The lowest zero that is sharp, or has little loss, is the plasmon at 9.43 eV.", "Up to 8 eV, the mean ε₂ of the transitions between bands has local peaks of 27 at 1.1 eV and 4.6 at 7.5 eV. For light polarised across c, the ε₂ of the transitions between bands is already over 1 at 0.3 eV, the lowest energy that is looked at, so no onset is given. A clear window, in which it stays under 1 just above the plasmon, is looked for only where the plasmon lies under 5 eV.", "At 633 nm, by axis, ε is −7.1 + 18i across c and 11 + 9.8i along c. Depending on the polarisation, it reflects 61% across c and 37% along c, a contrast of 24 points.", "Between 0.5 and 5 eV, a small sphere of it in water absorbs with its most prominent peak at 4.87 eV, where its cross-section for each volume is 127 μm² per μm³ and ε is −2.2 + 2.6i for the polarisation that absorbs most. The sphere's plasmon needs ε₁ near −3.5 and a small ε₂.", "From 1.03 eV to 3.88 eV, ε₁ is negative for one polarisation and positive for another, and that is the widest of several such stretches. But to count as hyperbolic it has to be larger in size than ε₂ in both, and no such range is 0.05 eV wide. Within that stretch it comes nearest at 2.46 eV, where ε is −8.1 + 12i across c and 7.8 + 12i along c."]}, "run_times": {"this_property": ["r²SCAN single point with independent-particle optics (4 atoms, 700 k-points, 175-point k-mesh for the optics, 67 bands, k·p interpolation between the k-points): 54 s on 4 vCPUs (AMD EPYC)."]}}